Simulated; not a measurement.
{"material": "amorphous Dy₀.₉Al₀.₁O₁.₀₉N₀.₂₇ on Si", "family": "amorphous insulators on silicon, germanium and other cubic channels", "design": {"channel": "Si", "host": "Dy", "guest": "Al", "share": 0.1, "nitrogen": 0.2}, "what": "one periodic stack of amorphous Dy₀.₉Al₀.₁O₁.₀₉N₀.₂₇ and Si(001), with two interfaces", "formula": "Al5Dy43N16O64Si88", "method": "A stack is periodic, with two abrupt interfaces on Si(001), and has no native oxide, interlayer, hydrogen or fixed charge. The insulator has just enough extra anions to take the electrons of the faces' cut bonds. The insulator was melted and quenched between the faces by the learned potential PET-MAD, with every mass set to 25 u, under restraints that keep the channel whole, its back bonds free of anions, the anions apart and the film unpolarised. Then r²SCAN relaxed it for up to about eight steps at one k-point, with the channel's inner planes held, and lined up the two sides by the potentials at their atoms. The insulator's edges are medians over 6 cells of the glass alone, which PET-MAD quenched and r²SCAN relaxed. They are from PBE0 with 1/ε∞ of exact exchange, in one snapshot of PET-MAD's zero-point and 300 K vibrations. The channel's edges are HSE06's at r²SCAN's lattice, with the valence edge raised as spin–orbit coupling raises r²SCAN's. The code is our DFT code, but for the channel's lattice and spin–orbit shift and the glass's ε∞, which are VASP's.", "check_against_measurements": {"summary": "This method failed its check, against internal photoemission from one group on 12 channels and photoemission from seven groups on silicon. Between channels, a change in the insulator's conduction edge over the channel's valence edge was 0.68 eV off (root mean square), where 0.5 was allowed and predicting no change gives 0.70. A change of insulator was 0.69 eV off for electrons, against 0.64, and 0.87 for holes, against 0.92. Without silica, both were about twice as far off as predicting no change. Against internal photoemission, the conduction edges of insulators other than silica lay 0.5 eV too low on silicon, on average, and 0.5 eV too high on germanium. Barriers for holes were 0.7 eV too high on average, and Al₂O₃'s and HfO₂'s on silicon 0.9 to 2.3 eV too high. Nine of the alloy channels weren't compared, SiGe among them. The channel's gap, which the barrier for electrons subtracts, is unchecked, as are the density, the permittivity and the bonds.", "properties": {}}, "known_limit": "Where our DFT code holds a lanthanide's 4f shell in the core, it uses pslibrary's PAW files with an added f projector. That projector was set by agreement with VASP, so a repeat in VASP isn't wholly independent.", "caveats": ["The potential feels no long-range field, and it sets where the ions near the interface end up, and so the interface's dipole. Melting eight pairs again in r²SCAN moved their mean barriers by up to 0.7 eV, and the standard errors leave that out.", "A stack has a gap if r²SCAN gives it over 0.3 eV at its one k-point. The others are averaged in, and the mean is unsound if they are the majority.", "The learned potential treated Dy as Y. DFT has Dy with its 4f shell in the core, so the edges leave out any 4f levels.", "By our own rule, a cell is partly crystallised if its cations' strongest Bragg peak is over half a perfect crystal's. Glassy ones have 0.15 to 0.4 of it, and some lie between.", "The hybrid's gaps of these glasses can miss those of real films by about 2 eV either way. Silica's is 9.9 eV against a measured 8.9 (Afanas'ev and Stesmans, 2000)."], "against_photoemission": "This very pair wasn't compared. Nitrogen moves the valence edge, and this design may miss by another amount.", "this_stack": {"electron_barrier_ev": 1.907, "hole_barrier_ev": 0.865, "r2scan_gap_at_one_k_point_ev": 0.016}, "mean_of_all_stacks": {"electron_barrier_ev": 1.395, "hole_barrier_ev": 1.377, "percent_with_a_gap": 50.0}, "partly_crystallised": false, "strongest_bragg_peak_of_the_cations": 0.255, "mean_atom_of_the_channel_faces": {"bonds_to_insulator_anions": 1.875, "bonds_to_insulator_cations": 0.0, "bonds_along_the_face": 0.125, "share_with_under_four_bonds": 0.0}, "largest_force_left_ev_angstrom": 0.085, "quench_ps": 13.8, "structure_from_learned_potential": {"lattice_angstrom": [[10.88, 0.0, 0.0], [0.0, 10.88, 0.0], [0.0, 0.0, 31.719]], "sites_fractional": [["Si", 0.0287, 0.0193, 0.4272], ["Si", 0.2368, 0.2375, 0.4366], ["Si", 0.9844, 0.4859, 0.4306], ["Si", 0.2848, 0.7695, 0.429], ["Si", 0.4824, 0.985, 0.4311], ["Si", 0.7796, 0.2759, 0.4274], ["Si", 0.5472, 0.5234, 0.4391], ["Si", 0.7356, 0.7259, 0.4281], ["Si", 0.1307, 0.3762, 0.3901], ["Si", 0.3775, 0.1314, 0.3895], ["Si", 0.1329, 0.8709, 0.3864], ["Si", 0.3913, 0.6192, 0.391], ["Si", 0.6312, 0.3823, 0.388], ["Si", 0.8803, 0.1247, 0.3861], ["Si", 0.6257, 0.8748, 0.3875], ["Si", 0.8783, 0.6232, 0.3852], ["Si", 0.0056, 0.2544, 0.3439], ["Si", 0.2544, 0.0051, 0.3441], ["Si", 0.002, 0.7514, 0.3433], ["Si", 0.2557, 0.5019, 0.3462], ["Si", 0.5025, 0.2537, 0.3453], ["Si", 0.7506, 0.9993, 0.3439], ["Si", 0.5011, 0.7492, 0.3441], ["Si", 0.752, 0.5009, 0.3423], ["Si", 0.125, 0.125, 0.3001], ["Si", 0.375, 0.375, 0.3001], ["Si", 0.125, 0.625, 0.3001], ["Si", 0.375, 0.875, 0.3001], ["Si", 0.625, 0.125, 0.3001], ["Si", 0.875, 0.375, 0.3001], ["Si", 0.625, 0.625, 0.3001], ["Si", 0.875, 0.875, 0.3001], ["Si", 0.0, 0.0, 0.2573], ["Si", 0.25, 0.25, 0.2573], ["Si", 0.0, 0.5, 0.2573], ["Si", 0.25, 0.75, 0.2573], ["Si", 0.5, 0.0, 0.2573], ["Si", 0.75, 0.25, 0.2573], ["Si", 0.5, 0.5, 0.2573], ["Si", 0.75, 0.75, 0.2573], ["Si", 0.125, 0.375, 0.2144], ["Si", 0.375, 0.125, 0.2144], ["Si", 0.125, 0.875, 0.2144], ["Si", 0.375, 0.625, 0.2144], ["Si", 0.625, 0.375, 0.2144], ["Si", 0.875, 0.125, 0.2144], ["Si", 0.625, 0.875, 0.2144], ["Si", 0.875, 0.625, 0.2144], ["Si", 0.0, 0.25, 0.1715], ["Si", 0.25, 0.0, 0.1715], ["Si", 0.0, 0.75, 0.1715], ["Si", 0.25, 0.5, 0.1715], ["Si", 0.5, 0.25, 0.1715], ["Si", 0.75, 0.0, 0.1715], ["Si", 0.5, 0.75, 0.1715], ["Si", 0.75, 0.5, 0.1715], ["Si", 0.125, 0.125, 0.1286], ["Si", 0.375, 0.375, 0.1286], ["Si", 0.125, 0.625, 0.1286], ["Si", 0.375, 0.875, 0.1286], ["Si", 0.625, 0.125, 0.1286], ["Si", 0.875, 0.375, 0.1286], ["Si", 0.625, 0.625, 0.1286], ["Si", 0.875, 0.875, 0.1286], ["Si", 0.0037, 0.9953, 0.0848], ["Si", 0.2488, 0.2492, 0.0831], ["Si", 0.0028, 0.4967, 0.0846], ["Si", 0.2471, 0.7511, 0.0843], ["Si", 0.4971, 0.0044, 0.0826], ["Si", 0.7509, 0.2455, 0.0845], ["Si", 0.4967, 0.5012, 0.0894], ["Si", 0.7457, 0.7532, 0.088], ["Si", 0.1278, 0.3773, 0.0378], ["Si", 0.3679, 0.1246, 0.0362], ["Si", 0.1179, 0.8662, 0.0381], ["Si", 0.375, 0.6184, 0.0453], ["Si", 0.607, 0.3697, 0.0472], ["Si", 0.8765, 0.1134, 0.0412], ["Si", 0.6248, 0.872, 0.0427], ["Si", 0.863, 0.62, 0.048], ["Si", 0.0166, 0.2269, 0.998], ["Si", 0.2219, 0.01, 0.99], ["Si", 0.964, 0.7416, 0.9993], ["Si", 0.2982, 0.4667, 0.9981], ["Si", 0.4587, 0.2972, 0.9967], ["Si", 0.7735, 0.9575, 0.9966], ["Si", 0.5128, 0.7275, 0.002], ["Si", 0.711, 0.5175, 0.0086], ["Dy", 0.7068, 0.6709, 0.678], ["O", 0.4141, 0.6607, 0.7601], ["O", 0.5612, 0.5103, 0.8628], ["Dy", 0.3915, 0.6502, 0.6913], ["O", 0.018, 0.1236, 0.5699], ["O", 0.5539, 0.7773, 0.5531], ["N", 0.7737, 0.1797, 0.7344], ["O", 0.5497, 0.0446, 0.473], ["O", 0.3749, 0.9363, 0.6269], ["Dy", 0.0207, 0.7597, 0.4825], ["O", 0.1396, 0.9122, 0.7982], ["O", 0.2792, 0.4652, 0.6762], ["Dy", 0.8085, 0.2765, 0.7956], ["Dy", 0.2828, 0.3013, 0.7277], ["Dy", 0.1018, 0.1076, 0.652], ["Dy", 0.857, 0.8238, 0.9032], ["O", 0.5511, 0.0301, 0.7502], ["N", 0.4212, 0.8837, 0.8182], ["O", 0.0709, 0.6516, 0.6329], ["Al", 0.5497, 0.3844, 0.6788], ["Dy", 0.1387, 0.1027, 0.5171], ["Dy", 0.7216, 0.2324, 0.9571], ["Dy", 0.1607, 0.785, 0.5857], ["N", 0.2591, 0.9632, 0.9409], ["O", 0.4983, 0.8275, 0.697], ["O", 0.036, 0.4063, 0.8739], ["Dy", 0.7518, 0.0168, 0.4774], ["O", 0.469, 0.0915, 0.8773], ["O", 0.7362, 0.2235, 0.474], ["O", 0.766, 0.4373, 0.9703], ["O", 0.7559, 0.9432, 0.5376], ["O", 0.2542, 0.172, 0.7874], ["N", 0.7858, 0.8377, 0.643], ["Dy", 0.22, 0.7455, 0.9448], ["O", 0.0303, 0.6573, 0.7869], ["O", 0.9881, 0.9804, 0.4762], ["N", 0.5943, 0.2571, 0.8024], ["Dy", 0.5243, 0.4817, 0.7781], ["O", 0.2615, 0.1681, 0.6131], ["Dy", 0.0858, 0.0731, 0.764], ["O", 0.131, 0.123, 0.4411], ["N", 0.9435, 0.9908, 0.8813], ["O", 0.9463, 0.266, 0.9546], ["O", 0.4392, 0.7808, 0.963], ["O", 0.4784, 0.3874, 0.6283], ["O", 0.8764, 0.3844, 0.4463], ["O", 0.2813, 0.5323, 0.9517], ["Dy", 0.0954, 0.5271, 0.6944], ["O", 0.0261, 0.6467, 0.966], ["Dy", 0.9927, 0.801, 0.6779], ["Dy", 0.757, 0.9883, 0.7], ["O", 0.747, 0.7967, 0.7341], ["Dy", 0.3857, 0.8231, 0.5173], ["N", 0.5173, 0.2688, 0.9483], ["Dy", 0.9617, 0.5518, 0.5835], ["N", 0.6543, 0.6258, 0.4597], ["O", 0.5407, 0.658, 0.6339], ["O", 0.1339, 0.469, 0.5673], ["Dy", 0.6236, 0.2139, 0.6117], ["O", 0.3558, 0.3338, 0.875], ["O", 0.2289, 0.1017, 0.7052], ["N", 0.4875, 0.2517, 0.7087], ["Dy", 0.5496, 0.8125, 0.769], ["Dy", 0.8414, 0.6335, 0.7687], ["O", 0.0291, 0.5502, 0.4745], ["O", 0.5566, 0.5241, 0.709], ["Dy", 0.2416, 0.5064, 0.5142], ["O", 0.7116, 0.0342, 0.9586], ["Dy", 0.5642, 0.298, 0.8707], ["Dy", 0.7604, 0.406, 0.5149], ["Dy", 0.7304, 0.7386, 0.5269], ["Al", 0.6045, 0.191, 0.7462], ["Dy", 0.5637, 0.859, 0.619], ["N", 0.3854, 0.8744, 0.4474], ["N", 0.8671, 0.8461, 0.9776], ["O", 0.6186, 0.3366, 0.5533], ["O", 0.0731, 0.7653, 0.893], ["O", 0.815, 0.8072, 0.4641], ["N", 0.9801, 0.7468, 0.5484], ["Dy", 0.2622, 0.37, 0.6119], ["Dy", 0.0439, 0.6063, 0.8516], ["O", 0.232, 0.5542, 0.8363], ["O", 0.9731, 0.9911, 0.706], ["O", 0.8016, 0.4409, 0.7602], ["O", 0.1707, 0.1542, 0.8772], ["O", 0.6165, 0.6213, 0.9895], ["Dy", 0.8655, 0.3337, 0.6973], ["Dy", 0.3676, 0.5381, 0.8853], ["O", 0.0788, 0.3606, 0.732], ["O", 0.499, 0.4417, 0.4786], ["O", 0.2255, 0.7147, 0.4739], ["O", 0.7417, 0.5662, 0.5588], ["Dy", 0.428, 0.0335, 0.6898], ["N", 0.2556, 0.9596, 0.5461], ["Dy", 0.4625, 0.2604, 0.5149], ["O", 0.3083, 0.6696, 0.5537], ["Dy", 0.8841, 0.9578, 0.5899], ["O", 0.0609, 0.9173, 0.6264], ["O", 0.8958, 0.6076, 0.6977], ["O", 0.3449, 0.4049, 0.7806], ["Al", 0.3428, 0.0476, 0.587], ["O", 0.6486, 0.7795, 0.8822], ["O", 0.1904, 0.7056, 0.7135], ["Dy", 0.9708, 0.1863, 0.8824], ["Dy", 0.4714, 0.8726, 0.8878], ["Dy", 0.1334, 0.9447, 0.8679], ["O", 0.4777, 0.1232, 0.5688], ["O", 0.8147, 0.1445, 0.612], ["Dy", 0.892, 0.4647, 0.9175], ["O", 0.7026, 0.3647, 0.659], ["N", 0.0176, 0.3052, 0.6431], ["O", 0.1292, 0.1333, 0.9846], ["O", 0.3741, 0.4108, 0.5538], ["Al", 0.9361, 0.2477, 0.5949], ["Dy", 0.4271, 0.0822, 0.808], ["Dy", 0.1991, 0.3316, 0.8285], ["O", 0.6542, 0.6494, 0.8009], ["Al", 0.6757, 0.635, 0.857], ["O", 0.7686, 0.2896, 0.892], ["Dy", 0.2333, 0.7316, 0.7837], ["Dy", 0.3291, 0.167, 0.9176], ["N", 0.8389, 0.6104, 0.8721], ["Dy", 0.53, 0.5253, 0.5796], ["O", 0.6019, 0.0431, 0.6536], ["O", 0.3288, 0.7329, 0.89], ["O", 0.8966, 0.3622, 0.5585], ["O", 0.9902, 0.1996, 0.8118], ["N", 0.262, 0.2694, 0.4882]]}, "structure_after_r2scan": {"lattice_angstrom": [[10.88, 0.0, 0.0], [0.0, 10.88, 0.0], [0.0, 0.0, 31.719]], "sites_fractional": [["Si", 0.0296, 0.0191, 0.427], ["Si", 0.2329, 0.2399, 0.4372], ["Si", 0.9821, 0.488, 0.4295], ["Si", 0.2802, 0.7689, 0.4293], ["Si", 0.4852, 0.9769, 0.4304], ["Si", 0.7805, 0.2753, 0.4279], ["Si", 0.549, 0.5178, 0.4392], ["Si", 0.7331, 0.7288, 0.4276], ["Si", 0.1289, 0.3764, 0.3891], ["Si", 0.378, 0.1311, 0.3905], ["Si", 0.1323, 0.8712, 0.3857], ["Si", 0.3878, 0.6152, 0.392], ["Si", 0.6317, 0.3797, 0.3873], ["Si", 0.8799, 0.124, 0.386], ["Si", 0.6237, 0.871, 0.3848], ["Si", 0.8766, 0.6254, 0.3845], ["Si", 0.0048, 0.2536, 0.3438], ["Si", 0.2552, 0.0059, 0.3446], ["Si", 0.0018, 0.7519, 0.343], ["Si", 0.2547, 0.5015, 0.3458], ["Si", 0.5016, 0.2522, 0.3453], ["Si", 0.7499, 0.999, 0.3436], ["Si", 0.4975, 0.7445, 0.344], ["Si", 0.7516, 0.5006, 0.3424], ["Si", 0.125, 0.125, 0.3001], ["Si", 0.375, 0.375, 0.3001], ["Si", 0.125, 0.625, 0.3001], ["Si", 0.375, 0.875, 0.3001], ["Si", 0.625, 0.125, 0.3001], ["Si", 0.875, 0.375, 0.3001], ["Si", 0.625, 0.625, 0.3001], ["Si", 0.875, 0.875, 0.3001], ["Si", 0.0, 0.0, 0.2573], ["Si", 0.25, 0.25, 0.2573], ["Si", 0.0, 0.5, 0.2573], ["Si", 0.25, 0.75, 0.2573], ["Si", 0.5, 0.0, 0.2573], ["Si", 0.75, 0.25, 0.2573], ["Si", 0.5, 0.5, 0.2573], ["Si", 0.75, 0.75, 0.2573], ["Si", 0.125, 0.375, 0.2144], ["Si", 0.375, 0.125, 0.2144], ["Si", 0.125, 0.875, 0.2144], ["Si", 0.375, 0.625, 0.2144], ["Si", 0.625, 0.375, 0.2144], ["Si", 0.875, 0.125, 0.2144], ["Si", 0.625, 0.875, 0.2144], ["Si", 0.875, 0.625, 0.2144], ["Si", 0.0, 0.25, 0.1715], ["Si", 0.25, 0.0, 0.1715], ["Si", 0.0, 0.75, 0.1715], ["Si", 0.25, 0.5, 0.1715], ["Si", 0.5, 0.25, 0.1715], ["Si", 0.75, 0.0, 0.1715], ["Si", 0.5, 0.75, 0.1715], ["Si", 0.75, 0.5, 0.1715], ["Si", 0.125, 0.125, 0.1286], ["Si", 0.375, 0.375, 0.1286], ["Si", 0.125, 0.625, 0.1286], ["Si", 0.375, 0.875, 0.1286], ["Si", 0.625, 0.125, 0.1286], ["Si", 0.875, 0.375, 0.1286], ["Si", 0.625, 0.625, 0.1286], ["Si", 0.875, 0.875, 0.1286], ["Si", 0.0011, 0.0001, 0.0853], ["Si", 0.2466, 0.2503, 0.0828], ["Si", 0.002, 0.498, 0.0842], ["Si", 0.2475, 0.7522, 0.0844], ["Si", 0.4965, 0.0048, 0.0823], ["Si", 0.7499, 0.2474, 0.0841], ["Si", 0.4971, 0.5017, 0.0886], ["Si", 0.7449, 0.7545, 0.0873], ["Si", 0.1261, 0.3788, 0.0365], ["Si", 0.3677, 0.1275, 0.0361], ["Si", 0.1205, 0.8761, 0.0402], ["Si", 0.3758, 0.6214, 0.0446], ["Si", 0.6112, 0.3732, 0.0455], ["Si", 0.876, 0.1179, 0.0405], ["Si", 0.6237, 0.8741, 0.0417], ["Si", 0.8654, 0.6239, 0.0471], ["Si", 0.0152, 0.229, 0.9955], ["Si", 0.2219, 0.0147, 0.9899], ["Si", 0.9715, 0.755, 0.0018], ["Si", 0.2979, 0.4691, 0.9984], ["Si", 0.4583, 0.2998, 0.9962], ["Si", 0.7745, 0.9624, 0.9961], ["Si", 0.5147, 0.7279, 0.0005], ["Si", 0.7165, 0.5217, 0.0062], ["Dy", 0.6915, 0.6729, 0.6828], ["O", 0.4196, 0.6641, 0.7627], ["O", 0.5592, 0.5105, 0.8611], ["Dy", 0.3852, 0.6488, 0.6947], ["O", 0.9935, 0.1227, 0.5656], ["O", 0.5407, 0.7729, 0.5541], ["N", 0.7623, 0.1885, 0.7321], ["O", 0.5635, 0.0285, 0.4701], ["O", 0.3665, 0.9411, 0.6286], ["Dy", 0.0133, 0.7603, 0.485], ["O", 0.137, 0.9119, 0.8011], ["O", 0.2603, 0.4733, 0.6797], ["Dy", 0.798, 0.2742, 0.7944], ["Dy", 0.2704, 0.3038, 0.7269], ["Dy", 0.0891, 0.1063, 0.6543], ["Dy", 0.8589, 0.8204, 0.903], ["O", 0.5485, 0.0316, 0.7493], ["N", 0.4152, 0.8855, 0.8172], ["O", 0.0581, 0.6585, 0.6381], ["Al", 0.5406, 0.3874, 0.6796], ["Dy", 0.13, 0.1056, 0.5188], ["Dy", 0.7174, 0.2368, 0.9581], ["Dy", 0.1433, 0.781, 0.5893], ["N", 0.26, 0.9654, 0.941], ["O", 0.5079, 0.8224, 0.6971], ["O", 0.0287, 0.4069, 0.8687], ["Dy", 0.7604, 0.0182, 0.4806], ["O", 0.4585, 0.0951, 0.8759], ["O", 0.7414, 0.2227, 0.4744], ["O", 0.7708, 0.4454, 0.9667], ["O", 0.748, 0.9372, 0.5389], ["O", 0.2462, 0.1757, 0.7862], ["N", 0.7754, 0.8346, 0.6437], ["Dy", 0.2247, 0.7488, 0.9459], ["O", 0.0361, 0.6375, 0.7815], ["O", 0.9874, 0.9793, 0.4755], ["N", 0.5818, 0.2576, 0.8011], ["Dy", 0.5201, 0.4835, 0.7803], ["O", 0.2407, 0.1725, 0.6098], ["Dy", 0.0793, 0.07, 0.7655], ["O", 0.1313, 0.1229, 0.4408], ["N", 0.9407, 0.9857, 0.8798], ["O", 0.9428, 0.2642, 0.9519], ["O", 0.4421, 0.7758, 0.96], ["O", 0.4608, 0.3928, 0.6306], ["O", 0.8747, 0.3871, 0.4443], ["O", 0.2841, 0.5334, 0.9516], ["Dy", 0.0894, 0.5519, 0.7103], ["O", 0.0492, 0.667, 0.9712], ["Dy", 0.9637, 0.8053, 0.6776], ["Dy", 0.7457, 0.9945, 0.7029], ["O", 0.7514, 0.8017, 0.7357], ["Dy", 0.3723, 0.8237, 0.5191], ["N", 0.5138, 0.2704, 0.947], ["Dy", 0.9426, 0.551, 0.59], ["N", 0.6486, 0.6288, 0.4571], ["O", 0.5322, 0.6564, 0.6359], ["O", 0.1174, 0.4766, 0.5716], ["Dy", 0.6087, 0.2144, 0.6159], ["O", 0.3507, 0.3383, 0.8747], ["O", 0.2221, 0.1037, 0.7049], ["N", 0.4784, 0.248, 0.7057], ["Dy", 0.5511, 0.8162, 0.7699], ["Dy", 0.8362, 0.6327, 0.7723], ["O", 0.0285, 0.5527, 0.4727], ["O", 0.5476, 0.5218, 0.7112], ["Dy", 0.2192, 0.5132, 0.5178], ["O", 0.7112, 0.0389, 0.9582], ["Dy", 0.5553, 0.2944, 0.8703], ["Dy", 0.7452, 0.4043, 0.5171], ["Dy", 0.7174, 0.7378, 0.5271], ["Al", 0.5939, 0.1955, 0.7451], ["Dy", 0.5545, 0.856, 0.6215], ["N", 0.3824, 0.8727, 0.4465], ["N", 0.871, 0.8523, 0.9776], ["O", 0.6072, 0.3378, 0.5572], ["O", 0.0668, 0.7617, 0.8929], ["O", 0.8099, 0.8087, 0.464], ["N", 0.9699, 0.7366, 0.5499], ["Dy", 0.2414, 0.3767, 0.6162], ["Dy", 0.0448, 0.6061, 0.8495], ["O", 0.2351, 0.5552, 0.837], ["O", 0.9627, 0.9969, 0.7063], ["O", 0.7885, 0.4443, 0.7622], ["O", 0.1663, 0.1547, 0.8759], ["O", 0.6202, 0.6246, 0.9877], ["Dy", 0.8617, 0.346, 0.6973], ["Dy", 0.3689, 0.5424, 0.8866], ["O", 0.0671, 0.3643, 0.7334], ["O", 0.5205, 0.4295, 0.4792], ["O", 0.2179, 0.7178, 0.4736], ["O", 0.7286, 0.5665, 0.5593], ["Dy", 0.4206, 0.033, 0.6911], ["N", 0.2449, 0.9615, 0.5467], ["Dy", 0.4453, 0.271, 0.5205], ["O", 0.2877, 0.6757, 0.5537], ["Dy", 0.8682, 0.9629, 0.5919], ["O", 0.0433, 0.921, 0.6265], ["O", 0.8832, 0.6038, 0.7], ["O", 0.3366, 0.4094, 0.7783], ["Al", 0.33, 0.0499, 0.5885], ["O", 0.6444, 0.7807, 0.882], ["O", 0.2068, 0.7169, 0.72], ["Dy", 0.9671, 0.1808, 0.8805], ["Dy", 0.4674, 0.8767, 0.8879], ["Dy", 0.134, 0.9418, 0.8699], ["O", 0.4644, 0.1268, 0.5707], ["O", 0.7971, 0.1465, 0.6106], ["Dy", 0.8692, 0.4523, 0.9067], ["O", 0.6929, 0.3739, 0.6582], ["N", 0.0051, 0.2979, 0.6424], ["O", 0.1296, 0.1371, 0.9816], ["O", 0.3598, 0.4206, 0.5555], ["Al", 0.9217, 0.2464, 0.5947], ["Dy", 0.4183, 0.0851, 0.8073], ["Dy", 0.1991, 0.3374, 0.8282], ["O", 0.6475, 0.655, 0.8003], ["Al", 0.6696, 0.6391, 0.8556], ["O", 0.7601, 0.2865, 0.8898], ["Dy", 0.2486, 0.7381, 0.7895], ["Dy", 0.3224, 0.1709, 0.9181], ["N", 0.8364, 0.6121, 0.8639], ["Dy", 0.5226, 0.5255, 0.583], ["O", 0.5943, 0.0399, 0.6543], ["O", 0.3224, 0.7388, 0.8875], ["O", 0.8854, 0.3662, 0.5598], ["O", 0.9757, 0.1888, 0.8106], ["N", 0.2522, 0.2779, 0.488]]}, "definitions": "The barrier for holes is the channel's valence edge less the insulator's, and that for electrons is the insulator's conduction edge less the channel's. By our own rule, the glass's valence edge passes over one filled level for every 20 anions, which in oxides usually puts it 0.2 to 0.7 eV under the highest, and with nitrogen can put it further. Its conduction edge passes over up to as many empty levels that are spread over fewer than ten atoms.", "run_times": ["r²SCAN and HSE06 on the channel's crystal in our DFT code (8 atoms): 26 s on 16 vCPUs (Intel Xeon).", "melt, quench and vibrations of the glass with PET-MAD, 6 runs (97 atoms): 771 to 2,212 s each on 4 vCPUs (AMD EPYC, Intel Xeon).", "r²SCAN relaxation of the glass in our DFT code, 6 runs (97 atoms): 201 to 434 s each on 16 vCPUs (Intel Xeon).", "levels of the glass in our DFT code, once with HSE06 and twice with dielectric-dependent PBE0, 6 runs (97 atoms): 341 to 575 s each on 16 vCPUs (AMD EPYC, Intel Xeon).", "melt and quench of the insulator on the channel with PET-MAD, 10 runs (216 atoms): 539 to 1,076 s each on 16 vCPUs (AMD EPYC, Intel Xeon).", "r²SCAN relaxation of the stack in our DFT code, 10 runs (216 atoms): 137 to 373 s each on 16 vCPUs (AMD EPYC, Intel Xeon)."]}